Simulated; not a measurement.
{"formula": "Ca4Sb2O", "space_group": "I4/mmm", "property": "dielectric response", "method": {"name": "r²SCAN perturbation theory for the field, and r²SCAN+rVV10 finite displacements for the vibrations, at 0 K", "program": "dft", "known_error": "In our tests against measurements, in r²SCAN, electronic permittivities of main-group and closed-shell compounds were typically 4% too high (65 crystals), and static ones from 20 to 40 were 16% off (20, mostly measured at room temperature)."}, "notes": ["In our tests on crystals that have gaps under 1.5 eV and no Pb or Bi, the electronic permittivity was up to 40% off.", "The indices and the reflectance, at normal incidence, hold well below the gap and above the vibrations, and the polarisability is by Clausius and Mossotti's relation. A single permittivity is a mean over directions, and the single index and the reflectance follow from the mean electronic permittivity. The principal indices are listed lowest first, and the birefringence is their spread.", "Tensors have x along a and y in the plane of a and b, and a Born tensor is that of the atom at its site's listed position, with a row for each direction of the field. An element's sites are numbered in the structure's order.", "The listed frequencies are harmonic, at Γ and transverse, with each degenerate set given once. Stability away from Γ wasn't calculated.", "The values leave out spin–orbit coupling.", "The remaining notes are on the crystal's structure and ground state.", "The gap in r²SCAN+rVV10 is typically 20 to 30% too narrow, by our tests.", "With spin–orbit coupling a gap in r²SCAN+rVV10 is usually too narrow, so it needn't be nearer the real one than the gap without."], "values": {"static_permittivity": 21.9, "electronic_permittivity": 7.71, "ionic_permittivity": 14.2, "refractive_index": 2.78, "principal_refractive_indices": [2.706, 2.811, 2.811], "birefringence": 0.105, "reflectance_below_the_gap": 0.221, "electronic_polarisability_Å3_per_formula_unit": 29.1, "static_permittivity_tensor": [[17.1, 0, 0], [0, 17.1, 0], [0, 0, 31.6]], "electronic_permittivity_tensor": [[7.9, 0, 0], [0, 7.9, 0], [0, 0, 7.32]], "born_charges_e": [{"site": "Ca1", "mean": 2.23, "tensor": [[2.6, 0, 0], [0, 1.91, 0], [0, 0, 2.16]]}, {"site": "Ca2", "mean": 2.35, "tensor": [[2.45, 0, 0], [0, 2.45, 0], [0, 0, 2.16]]}, {"site": "Sb", "mean": -2.99, "tensor": [[-3.02, 0, 0], [0, -3.02, 0], [0, 0, -2.93]]}, {"site": "O", "mean": -3.18, "tensor": [[-3.37, 0, 0], [0, -3.37, 0], [0, 0, -2.78]]}], "infrared_active_frequencies_cm-1": [86, 136, 150, 165, 251, 307, 353], "permittivity_that_each_adds": [6.96, 4.44, 0.01, 0.83, 0.48, 0.29, 1.21], "other_optical_frequencies_cm-1": [84, 128, 152, 163, 174], "highest_polar_longitudinal_frequency_cm-1": 399}, "structure": {"cell": {"a": 4.669, "c": 16.207}, "sites": [["Ca", "4c", 0, 0.5, 0], ["Ca", "4e", 0, 0, 0.1651], ["Sb", "4e", 0, 0, 0.3607], ["O", "2a", 0, 0, 0]], "relaxed_in": "r²SCAN+rVV10", "starting_structure": "a measured one from the Crystallography Open Database"}, "ground_state": {"method": "r²SCAN+rVV10", "program": "dft", "energy_above_hull_meV_per_atom": 0, "magnetic_order": "none"}, "notes_on_the_results": {"notes": ["Of the 14.2 that the ions add to the mean permittivity, 6.96 comes from the vibration at 86 cm⁻¹ (kinetic energy 52% Ca and 47% O), 4.44 from that at 136 cm⁻¹ (60% Ca and 38% Sb) and 1.21 from that at 353 cm⁻¹ (84% O and 16% Ca). The polar vibrations' mean frequency, weighted by what each adds and taken over inverse squares, is 107 cm⁻¹.", "The lowest optical vibration's kinetic energy is 87% Sb and 13% Ca, and the highest one's 84% O and 16% Ca.", "The structure's symmetry forbids piezoelectricity."]}, "run_times": {"this_property": ["r²SCAN+rVV10 finite-difference Γ-point phonons with their ground state (7 atoms, 100 k-points): 6.3 min on 16 vCPUs (AMD EPYC).", "r²SCAN DFPT permittivity and Born charges with their ground state (7 atoms, 100 k-points, 240-point k-mesh for the field's response in a reduced basis): 3.4 min on 4 vCPUs (AMD EPYC).", "Together these used 1.9 vCPU-hours."]}}